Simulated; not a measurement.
{"formula": "CdSnBi2", "space_group": "Fm-3m", "property": "relaxed structure and formation energy", "method": {"name": "r²SCAN+rVV10", "program": "dft"}, "notes": ["A learned potential took the relaxation's first steps, and DFT finished it. No distortion of lower symmetry was looked for, except any that an order of spins or orbitals brings, so the crystal may be unstable against one.", "The values with spin–orbit coupling rest on a further run, with no atom moved. All the others leave it out.", "The hull is built from a list of measured and predicted phases of these elements, in the same method. Most of those were relaxed by a learned potential and then loosely by DFT, which in a few left the potential's cell as it was.", "Without spin–orbit coupling, which lowers free atoms of Tl, Pb, Bi and Po, the cohesive energy is too high.", "The states at the Fermi level are averaged over about 0.1 eV.", "The formation energy is relative to hcp Cd, grey Sn and rhombohedral Bi."], "caution": "Some of these results are doubtful; see the notes after them.", "structure": {"cell": {"a": 7.648}, "sites": [["Cd", "4a", 0, 0, 0], ["Sn", "4b", 0.5, 0.5, 0.5], ["Bi", "8c", 0.25, 0.25, 0.25]], "relaxed_in": "r²SCAN+rVV10", "before_relaxation": {"source": "a calculated one from the Alexandria database", "space_group": "Fm-3m", "cell": {"a": 7.749}, "sites": [["Cd", "4a", 0, 0, 0], ["Sn", "4b", 0.5, 0.5, 0.5], ["Bi", "8c", 0.25, 0.25, 0.25]]}}, "values": {"formation_energy_eV_per_atom": 0.169, "energy_above_hull_meV_per_atom": 169, "cohesive_energy_eV_per_atom": 2.3, "band_gap_eV": 0.0, "states_at_fermi_level_per_eV_per_atom": 0.47, "unenhanced_sommerfeld_coefficient_mJ_per_K2_per_mol_of_atoms": 1.12, "density_g_per_cm3": 9.64, "volume_Å3_per_atom": 27.96, "magnetic_order": "none", "formation_energy_with_spin_orbit_eV_per_atom": 0.178, "band_gap_with_spin_orbit_eV": 0.0, "states_at_fermi_level_with_spin_orbit_per_eV_per_atom": 0.6, "dimensions_of_bonding": 3, "is_polar": false, "nearest_neighbours_Å": {"Cd–Bi": 3.31, "Sn–Bi": 3.31}, "neighbours": {"Cd": "8 Bi at 3.31 Å [cube]", "Sn": "8 Bi at 3.31 Å [cube]", "Bi": "4 Sn at 3.31 Å and 4 Cd at 3.31 Å"}, "shortest_distances_of_other_pairs_Å": {"Cd–Sn": 3.82, "Bi–Bi": 3.82}, "lowest_mixture_of_other_formulas": [{"formula": "Bi", "share_of_atoms": 0.5}, {"formula": "Cd", "share_of_atoms": 0.25}, {"formula": "Sn", "share_of_atoms": 0.25}], "energy_above_that_mixture_meV_per_atom": 169}, "notes_on_the_results": {"notes": ["In a separate calculation of its elastic constants at 0 K, a strain lowered the structure's energy, so it came out mechanically unstable. These values are for it undistorted.", "Another structure of this formula, one built by analogy with a form of CdSnSb₂, in space group I-42d, lies 87 meV per atom below the crystal. That structure has a formation energy of 0.082 eV per atom and 37.6 Å³ per atom, and is listed with 8 atoms in its primitive cell. On its own mesh of k-points, that structure's gap is zero in r²SCAN+rVV10.", "No moments survive from a start with parallel spins."], "on_the_method": {"known_error": "On compounds with a large volume per atom in our tests, it missed measured formation enthalpies by 0.06 eV per atom and volumes by 1.7% on average. Its competing phases and elements may have used any of our builds. Put on one zero, their energies agreed within 0.13 meV per atom in nine of ten, but about one magnetic run in fifty ended in another state."}}, "run_times": {"relaxation_and_ground_state": ["The learned potential PET-MAD, first guess at the structure, which DFT may not use (4 atoms): 14 s on 4 vCPUs (AMD EPYC).", "r²SCAN+rVV10 single point, 3 runs (4 atoms): from 6 s (7×7×7 k-mesh, light settings) to 8 s (7×7×7 k-mesh, spin-polarised, light settings) on 4 vCPUs (AMD EPYC), summing to 22 s.", "r²SCAN+rVV10 relaxation (4 atoms, 7×7×7 k-mesh, 4 steps): 8 s on 4 vCPUs (AMD EPYC).", "r²SCAN+rVV10 relaxation (4 atoms, 12×12×12 k-mesh, 4 steps): 8 s on 16 vCPUs (AMD EPYC).", "r²SCAN+rVV10 single point with band energies (4 atoms, 432 k-points, bands at 72 k-points): 8 s on 4 vCPUs (AMD EPYC).", "r²SCAN+rVV10 single point with density of states (4 atoms, 11×11×11 k-mesh): 9 s on 4 vCPUs (AMD EPYC).", "r²SCAN+rVV10+SOC single point with density of states (4 atoms, 11×11×11 k-mesh): 10 s on 16 vCPUs (AMD EPYC).", "Together these used 8.9 vCPU-minutes."]}}